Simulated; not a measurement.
{"formula": "Ba6RhAu2In", "space_group": "R3", "property": "electric field gradients and quadrupole couplings", "method": {"name": "r²SCAN", "program": "dft", "known_error": "In our tests on 74 crystals, 83 quadrupole couplings of various elements lay typically 10% from the measured ones, and within 25% four times in five, though small ones can be far off."}, "notes": ["The gradients are for atoms at rest. Vzz is the tensor's principal value of largest size. A coupling is the size of eQVzz/h, for the isotope's tabulated quadrupole moment Q (Stone, IAEA, INDC(NDS)-0833, 2021). A site's number counts its element's sites in the structure's order. The gradients are calculated with harder PAW data than usual, which can change the gradients at elements other than Au by about a tenth.", "Spin–orbit coupling is left out, which can move the gradients at and beside Au and In. In our tests it moved some heavy elements' by next to nothing, and Bi's in Bi₂Se₃ by over half."], "caution": "Some of these results are doubtful; see the notes after them.", "structure": {"cell": {"a": 8.183, "c": 22.056}, "sites": [["Ba", "9b", 0.0048, 0.6524, 0], ["Ba", "9b", 0.0124, 0.3905, 0.1788], ["Rh", "3a", 0, 0, 0.6049], ["Au", "3a", 0, 0, 0.2329], ["Au", "3a", 0, 0, 0.75], ["In", "3a", 0, 0, 0.1041]], "relaxed_in": "r²SCAN", "starting_structure": "a calculated one from the Alexandria database"}, "values": {"sites": {"Ba1": {"Vzz_1e21_V_per_m2": 7.86, "asymmetry": 0.72, "isotope": "137Ba", "quadrupole_coupling_size_MHz": 44.9, "highest_NQR_line_MHz": 24.3}, "Ba2": {"Vzz_1e21_V_per_m2": 8.7, "asymmetry": 0.7, "isotope": "137Ba", "quadrupole_coupling_size_MHz": 49.7, "highest_NQR_line_MHz": 26.8}, "Rh": {"Vzz_1e21_V_per_m2": -4.64, "asymmetry": 0.0}, "In": {"Vzz_1e21_V_per_m2": -0.93, "asymmetry": 0.0, "isotope": "115In", "quadrupole_coupling_size_MHz": 17.3, "highest_NQR_line_MHz": 2.89}}}, "ground_state": {"method": "r²SCAN", "program": "dft", "energy_above_hull_meV_per_atom": 75, "magnetic_order": "none"}, "notes_on_the_results": {"notes": ["By Löwdin's projections, Au1's d orbitals hold 9.70 electrons, and dxy + dx²−y² − (dxz + dyz)/2 − dz² is +0.03, with z along the axis of Vzz; Au2's d orbitals hold 9.71 electrons, and dxy + dx²−y² − (dxz + dyz)/2 − dz² is +0.01, with z along the axis of Vzz. These counts move charge from anions to cations, so they compare only between sites with like neighbours, and to about 0.03 electron. A positive imbalance makes Vzz more positive, but uneven p orbitals, which aren't counted, often outweigh it.", "At Ba1, Ba2, Rh and In, a coarser mesh of k-points may change the gradient by up to a quarter, or by 0.04 × 10²¹ V/m² where it is small."]}, "run_times": {"this_property": ["r²SCAN single point with electric field gradients, 2 runs (10 atoms, 800 eV cutoff): 63 s (448 k-points) and 2.4 min (10×10×10 k-mesh) on 16 vCPUs (AMD EPYC).", "r²SCAN single point (10 atoms, 6×6×6 k-mesh): 17 s on 16 vCPUs (Intel Xeon).", "Together these used 59 vCPU-minutes."]}}